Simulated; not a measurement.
{"formula": "CrPd4Cu", "space_group": "P4/mmm", "property": "plasma frequency and Fermi velocity", "method": {"name": "r²SCAN", "program": "The DFT code and BoltzTraP2 26.3.1", "known_error": "In our tests on 28 metals, its plasma frequencies missed the measured ones by 13% in the median and were mostly too high, most of all in the magnets Fe and FeSn, at 1.7 and 2.6 times the measured."}, "notes": ["BoltzTraP2 interpolated the bands from 767 irreducible k-points. The sums over the Fermi surface are at 300 K, without spin–orbit coupling. The plasma frequency is Drude's, unscreened. All electrons are taken to have one mean free path λ, which isn't calculated. Correlations that make electrons heavier are left out.", "These are the figures of the magnetic order that is given, and can change much with that order.", "The remaining notes are on the crystal's structure and ground state.", "r²SCAN puts the magnetic metals Cr, Fe and Co too low in energy beside many of their compounds, so one that has been made can seem unstable, most of all where that element is among its competing phases.", "r²SCAN can give a metal moments that are too large, or that the real one lacks, and can choose the wrong order."], "structure": {"cell": {"a": 2.758, "c": 11.168}, "sites": [["Cr", "1a", 0, 0, 0], ["Pd", "2g", 0, 0, 0.3446], ["Pd", "2h", 0.5, 0.5, 0.1641], ["Cu", "1d", 0.5, 0.5, 0.5]], "relaxed_in": "r²SCAN", "starting_structure": "a calculated one from the Alexandria database"}, "values": {"plasma_frequency_eV": 4.1, "rms_fermi_velocity_1e5_m_per_s": 4.12, "resistivity_times_mean_free_path_1e-16_ohm_m2": 14.0, "lowest_plasma_frequency_eV": 2.92, "highest_plasma_frequency_eV": 4.58, "resistivity_times_mean_free_path_along_best_axis_1e-16_ohm_m2": 11.7, "resistivity_times_mean_free_path_along_worst_axis_1e-16_ohm_m2": 23.2}, "ground_state": {"method": "r²SCAN", "program": "dft", "energy_above_hull_meV_per_atom": 12, "magnetic_order": "antiferromagnetic"}, "notes_on_the_results": {"notes": ["The plasma frequency is 4.58 eV in the ab plane and 2.92 along c, with a root mean square of 4.10. On their own k-mesh, these sums have 0.54 states per eV and atom at the Fermi level.", "The resistivity times λ is 11.7 × 10⁻¹⁶ Ω m² in the ab plane and 23.2 along c, with a harmonic mean of 14.0."]}, "run_times": {"this_property": ["r²SCAN single point with band energies, 9 runs (12 atoms, 486 k-points, spin-polarised): from 18 s (bands at 56 k-points) to 52 s (bands at 315 k-points) on 16 vCPUs (AMD EPYC), summing to 5.1 min.", "BoltzTraP2, band interpolation and Boltzmann transport, 4 runs (12 atoms, 24 bands): from 7 s (56 irreducible k-points) to 15 s (767 irreducible k-points) on 4 vCPUs (Intel Xeon), summing to 40 s.", "Together these used 84 vCPU-minutes."]}}